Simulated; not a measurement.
{"material": "amorphous SiO₂/largely crystalline HfO₂ with an oxide layer of 50% Ca and 50% Ta", "family": "dipole layers between amorphous silica and largely crystalline hafnia", "design": {"dopant": "Ta", "codopant": "Ca", "share": 50}, "added_cations_1e14_per_cm2": {"Ca": 3.63, "Ta": 3.63}, "method": "Learned potentials made this structure. NEP89 quenched the two films, and PET-MAD relaxed them, and then, with every mass set to 25 u, melted the middle of the stack at 5000 K, held it at 3200 K for 4.5 ps, cooled it to 1400 K in 9 ps and then to 100 K, and relaxed it. r²SCAN at 500 eV (PAW, Γ point, dipole correction) then relaxed it for up to 12 steps, towards 0.12 eV/Å. Atoms tagged 0 stayed where the potentials put them, and those tagged 2 moved as one body. The undoped stacks' and crystalline oxides' values were calculated beforehand in the DFT code, with the same PAW files. A threshold shift is the vacuum step of a blank, which is the same stack with a layer of HfO₂, less this stack's.", "check_against_measurements": "This method missed its check: for six elements, differences between mean shifts were 0.32 V off, where 0.25 was allowed and predicting no change gives 0.44. That supports a large change's direction, and not its size. The other quantities are unchecked. No measured shift was compared for Ca.", "limits": "There is no silicon channel, gate metal or fixed charge, and the layer was put at the interface by hand. The potentials have no explicit long-range electrostatics. PET-MAD's energies favour large dipoles more than r²SCAN's do, so it probably exaggerates differences between layers. The slab's free faces can set its gap. The melt's height is fixed by an assumed volume for each oxide, which the added thickness mostly repeats.", "note": "This is one small glass. Its step scatters from glass to glass by 0.6 to 1.2 V, depending on the layer, so only the mean of many is a prediction. A state's shares are as the DFT code divides it among the atoms, and another division would give other shares.", "zero_of_the_shifts": "The blank only adds HfO₂ to HfO₂, which should shift nothing, yet its vacuum step lies 0.26 ± 0.05 V from that of the stack with no layer, for an unknown cause. So the zero of these shifts is unsure by about that much, and those from the blank were mostly more negative than the measured ones.", "threshold_shift_of_all_cells_V": {"mean": -0.554, "standard_error": 0.076, "cells": 128, "mean_from_the_stack_with_no_layer": -0.289}, "r2SCAN": {"vacuum_step_hafnia_less_silica_eV": 1.44, "slab_gap_eV": 2.459, "highest_filled_state_shares": {"O": 0.94, "Si": 0.0, "Hf": 0.03, "Ca": 0.02, "Ta": 0.01}, "lowest_empty_state_shares": {"O": 0.61, "Si": 0.17, "Hf": 0.0, "Ca": 0.21, "Ta": 0.0}, "threshold_shift_V": -3.028, "largest_force_left_eV_per_angstrom": 0.098, "dopants": {"Ca": {"effective_coordination_number": 4.07, "oxygen_bond_angstrom": 2.272, "share_of_its_oxygens_on_Si": 0.36, "share_of_its_oxygens_on_Hf": 0.5}, "Ta": {"effective_coordination_number": 5.01, "oxygen_bond_angstrom": 1.941, "share_of_its_oxygens_on_Si": 0.11, "share_of_its_oxygens_on_Hf": 0.63}}, "Si_O_Si_bridges": 46, "oxygens_on_one_Si": 4, "O_O_bonds": 0}, "structure_from_the_learned_potentials": {"cell_angstrom": [10.5, 10.5, 29.0], "elements": "O Si O O Si O O O O O O O Si Si O O Si Si O O Si O O O O O O Si Si O Si Si O Si Si Si O Si O O O Si Si O O O O O Si Si O O Si Si O O O O O O Si O O O O Si O O O O Si O O O O Hf O O Hf O O O O O O O Hf O O O O O O Hf O O O O Hf O O O Hf Hf O O Hf Hf O O O O O O O O Hf O Hf O Hf Hf O Hf O Hf O Hf O Hf Hf O Hf O O Hf O Hf Hf O O Hf O Hf Ca Ca O Ca O O Ca O O O Ta Ta O O O O Ta O O O Ta O", "tags": "1110101000100111000001001001111110110001010111110001001000010100101100101222221122111122212121221122121111222111111212221222212121112121222112111111111111111111111111", "positions_angstrom": [[2.912, 3.316, 15.466], [2.128, 8.26, 11.778], [1.618, 3.233, 9.783], [10.174, 3.996, 5.104], [5.939, 1.757, 11.669], [6.128, 1.006, 5.582], [5.7, 1.612, 10.076], [4.032, 7.667, 8.205], [0.287, 7.834, 7.42], [8.171, 8.088, 7.77], [5.316, 0.378, 12.302], [9.475, 1.37, 5.495], [5.433, 10.312, 6.476], [3.135, 3.241, 9.03], [10.032, 8.815, 9.695], [9.065, 10.404, 11.479], [9.619, 8.668, 8.17], [2.504, 10.096, 6.738], [2.319, 4.42, 5.483], [2.261, 8.677, 5.936], [0.765, 8.012, 5.876], [7.035, 6.999, 9.885], [1.303, 0.606, 6.365], [10.314, 9.224, 5.265], [9.179, 7.783, 11.926], [5.412, 8.695, 6.159], [7.575, 3.194, 5.406], [1.895, 5.362, 12.979], [4.803, 9.453, 11.704], [4.001, 3.795, 10.248], [6.445, 6.821, 11.396], [8.697, 1.354, 10.949], [9.977, 4.444, 9.804], [4.936, 7.294, 6.901], [4.516, 4.365, 11.638], [0.417, 3.629, 10.8], [6.409, 2.52, 7.708], [6.594, 1.3, 8.77], [6.242, 6.45, 7.348], [3.13, 1.737, 8.598], [8.523, 5.543, 8.328], [9.877, 9.03, 11.314], [10.264, 0.127, 6.149], [8.12, 1.257, 9.411], [0.863, 4.348, 12.162], [4.417, 9.596, 10.123], [5.264, 5.727, 11.245], [3.439, 8.954, 12.479], [9.132, 2.937, 5.813], [0.816, 5.0, 5.736], [6.099, 10.469, 7.959], [2.437, 7.949, 10.208], [6.217, 2.586, 6.083], [9.75, 4.507, 8.202], [1.702, 6.848, 12.362], [9.269, 3.171, 7.417], [0.504, 5.069, 7.334], [4.152, 6.164, 6.025], [0.719, 6.55, 5.172], [5.905, 8.305, 11.843], [3.755, 4.588, 6.255], [1.88, 5.599, 14.564], [2.544, 9.824, 8.33], [3.454, 4.271, 7.819], [10.134, 2.175, 10.985], [7.463, 6.754, 8.341], [5.327, 3.111, 12.305], [7.547, 1.926, 11.92], [3.888, 0.28, 6.335], [4.923, 3.544, 5.757], [3.408, 8.73, 9.211], [9.679, 10.195, 7.612], [0.702, 9.314, 18.437], [2.731, 2.364, 21.876], [0.006, 2.356, 22.07], [4.136, 7.605, 22.366], [2.764, 0.607, 23.827], [8.015, 0.608, 23.827], [0.368, 5.833, 15.885], [3.522, 9.573, 18.186], [10.499, 5.852, 22.075], [8.009, 4.107, 23.842], [1.3, 4.079, 19.786], [8.646, 8.824, 18.044], [10.13, 4.181, 16.455], [2.204, 0.45, 15.564], [9.382, 4.103, 22.366], [2.76, 4.104, 23.836], [0.325, 0.601, 23.886], [9.087, 5.886, 18.407], [2.723, 5.85, 21.879], [9.106, 4.084, 20.254], [7.973, 5.85, 21.88], [7.619, 5.873, 19.803], [7.982, 2.366, 21.88], [0.006, 9.351, 22.067], [9.117, 0.507, 20.074], [3.79, 7.562, 20.059], [1.473, 2.355, 23.458], [8.012, 7.603, 23.831], [1.28, 2.198, 17.882], [5.571, 7.61, 23.896], [5.025, 7.549, 18.326], [10.224, 4.133, 18.461], [1.273, 7.483, 19.897], [7.586, 7.596, 15.366], [4.136, 4.107, 22.366], [6.724, 2.358, 23.463], [5.252, 9.355, 22.074], [6.625, 4.066, 19.94], [6.366, 2.197, 18.241], [9.153, 7.674, 20.214], [9.767, 0.219, 16.565], [3.781, 2.417, 18.325], [6.249, 5.936, 18.28], [0.321, 7.604, 23.891], [5.229, 4.095, 18.402], [5.575, 0.607, 23.888], [9.387, 7.601, 22.363], [5.568, 4.107, 23.895], [7.591, 9.28, 19.761], [4.141, 0.608, 22.362], [2.76, 7.603, 23.833], [6.719, 5.856, 23.466], [5.257, 2.359, 22.073], [7.724, 2.3, 19.787], [5.249, 5.858, 22.08], [2.336, 9.353, 19.756], [2.73, 9.354, 21.878], [2.508, 5.787, 19.682], [10.373, 0.723, 18.387], [6.577, 0.554, 20.08], [1.472, 9.351, 23.458], [6.078, 9.328, 18.258], [7.982, 9.354, 21.879], [2.456, 2.389, 19.818], [0.318, 4.102, 23.892], [9.392, 0.603, 22.361], [6.722, 9.355, 23.46], [3.858, 0.63, 20.26], [6.559, 7.603, 20.105], [1.468, 5.851, 23.462], [4.456, 7.512, 16.439], [5.072, 0.566, 18.606], [4.028, 5.382, 15.709], [3.906, 9.504, 15.765], [4.629, 0.996, 16.5], [6.605, 2.102, 16.02], [9.112, 2.406, 18.302], [7.185, 10.414, 15.675], [1.22, 0.962, 9.297], [0.923, 9.343, 11.782], [3.842, 4.12, 20.266], [3.385, 4.779, 12.703], [2.814, 1.872, 16.504], [8.596, 9.335, 16.015], [3.718, 5.57, 18.12], [9.735, 5.984, 14.227], [5.53, 3.993, 16.462], [10.242, 7.635, 16.542], [8.541, 7.293, 13.804], [1.041, 5.946, 17.96], [1.346, 0.684, 19.952], [9.336, 8.999, 14.239], [10.29, 7.574, 18.534], [7.276, 6.313, 12.655]]}, "structure_after_r2SCAN": {"cell_angstrom": [10.5, 10.5, 29.0], "elements": "O Si O O Si O O O O O O O Si Si O O Si Si O O Si O O O O O O Si Si O Si Si O Si Si Si O Si O O O Si Si O O O O O Si Si O O Si Si O O O O O O Si O O O O Si O O O O Si O O O O Hf O O Hf O O O O O O O Hf O O O O O O Hf O O O O Hf O O O Hf Hf O O Hf Hf O O O O O O O O Hf O Hf O Hf Hf O Hf O Hf O Hf O Hf Hf O Hf O O Hf O Hf Hf O O Hf O Hf Ca Ca O Ca O O Ca O O O Ta Ta O O O O Ta O O O Ta O", "tags": "1110101000100111000001001001111110110001010111110001001000010100101100101222221122111122212121221122121111222111111212221222212121112121222112111111111111111111111111", "positions_angstrom": [[2.538, 2.549, 15.463], [2.146, 8.146, 11.835], [1.592, 3.152, 9.718], [10.174, 3.996, 5.104], [5.956, 1.763, 11.652], [6.128, 1.006, 5.582], [5.7, 1.638, 10.061], [4.032, 7.667, 8.205], [0.287, 7.834, 7.42], [8.171, 8.088, 7.77], [5.288, 0.392, 12.275], [9.475, 1.37, 5.495], [5.433, 10.312, 6.476], [3.14, 3.226, 9.029], [10.056, 8.796, 9.688], [9.078, 10.291, 11.5], [9.619, 8.668, 8.17], [2.504, 10.096, 6.738], [2.319, 4.42, 5.483], [2.261, 8.677, 5.936], [0.765, 8.012, 5.876], [6.926, 7.003, 9.83], [1.303, 0.606, 6.365], [10.314, 9.224, 5.265], [9.22, 7.578, 11.828], [5.412, 8.695, 6.159], [7.575, 3.194, 5.406], [1.872, 5.203, 13.044], [4.81, 9.424, 11.738], [3.939, 3.819, 10.267], [6.365, 6.792, 11.342], [8.71, 1.238, 10.948], [9.965, 4.396, 9.793], [4.936, 7.294, 6.901], [4.486, 4.386, 11.648], [0.407, 3.55, 10.756], [6.409, 2.52, 7.708], [6.594, 1.3, 8.77], [6.242, 6.45, 7.348], [3.233, 1.705, 8.664], [8.523, 5.543, 8.328], [9.875, 8.894, 11.324], [10.264, 0.127, 6.149], [8.107, 1.174, 9.415], [0.904, 4.261, 12.085], [4.373, 9.578, 10.158], [5.053, 5.839, 11.244], [3.453, 8.887, 12.491], [9.132, 2.937, 5.813], [0.816, 5.0, 5.736], [6.099, 10.469, 7.959], [2.442, 7.883, 10.237], [6.217, 2.586, 6.083], [9.75, 4.507, 8.202], [1.789, 6.745, 12.502], [9.269, 3.171, 7.417], [0.504, 5.069, 7.334], [4.152, 6.164, 6.025], [0.719, 6.55, 5.172], [5.951, 8.302, 11.851], [3.755, 4.588, 6.255], [1.766, 5.184, 14.627], [2.544, 9.824, 8.33], [3.454, 4.271, 7.819], [10.144, 2.081, 10.951], [7.463, 6.754, 8.341], [5.399, 3.16, 12.236], [7.564, 1.834, 11.909], [3.888, 0.28, 6.335], [4.923, 3.544, 5.757], [3.386, 8.697, 9.231], [9.679, 10.195, 7.612], [0.54, 8.361, 18.424], [2.478, 1.411, 21.861], [-0.247, 1.402, 22.056], [3.883, 6.652, 22.351], [2.511, -0.346, 23.812], [7.762, -0.346, 23.812], [0.125, 5.012, 15.864], [3.305, 8.616, 18.177], [10.246, 4.899, 22.06], [7.756, 3.153, 23.827], [1.06, 3.16, 19.717], [8.507, 8.072, 18.06], [9.87, 3.348, 16.386], [1.944, -0.344, 15.504], [9.13, 3.149, 22.351], [2.507, 3.151, 23.822], [0.072, -0.352, 23.871], [8.881, 4.962, 18.399], [2.47, 4.897, 21.864], [8.865, 3.142, 20.204], [7.72, 4.897, 21.866], [7.398, 4.914, 19.787], [7.729, 1.413, 21.866], [-0.247, 8.397, 22.052], [8.862, -0.427, 20.09], [3.55, 6.634, 20.05], [1.22, 1.402, 23.443], [7.759, 6.65, 23.816], [1.048, 1.27, 17.86], [5.318, 6.657, 23.881], [4.832, 6.608, 18.336], [9.986, 3.183, 18.4], [1.02, 6.525, 19.925], [7.519, 6.923, 15.112], [3.883, 3.153, 22.351], [6.471, 1.405, 23.448], [4.999, 8.402, 22.059], [6.376, 3.121, 19.943], [6.125, 1.27, 18.228], [8.906, 6.751, 20.182], [9.761, -0.625, 16.529], [3.534, 1.481, 18.292], [6.048, 4.97, 18.248], [0.068, 6.65, 23.876], [4.988, 3.161, 18.41], [5.322, -0.347, 23.874], [9.134, 6.648, 22.348], [5.316, 3.153, 23.88], [7.344, 8.374, 19.761], [3.888, -0.345, 22.347], [2.507, 6.65, 23.818], [6.466, 4.902, 23.451], [5.004, 1.406, 22.058], [7.491, 1.366, 19.778], [4.996, 4.905, 22.065], [2.128, 8.41, 19.761], [2.477, 8.401, 21.863], [2.275, 4.858, 19.677], [10.155, -0.237, 18.435], [6.315, -0.367, 20.072], [1.219, 8.398, 23.443], [5.87, 8.411, 18.239], [7.729, 8.4, 21.864], [2.219, 1.459, 19.804], [0.065, 3.149, 23.877], [9.14, -0.35, 22.346], [6.469, 8.402, 23.445], [3.604, -0.323, 20.225], [6.331, 6.66, 20.044], [1.215, 4.897, 23.447], [4.331, 6.619, 16.426], [4.837, -0.37, 18.584], [3.818, 4.536, 15.744], [3.494, 8.564, 15.877], [4.363, 0.073, 16.457], [6.339, 1.201, 16.02], [8.896, 1.45, 18.287], [7.15, 9.636, 15.707], [1.485, 0.834, 9.673], [0.925, 9.22, 11.802], [3.593, 3.169, 20.23], [3.375, 4.631, 12.778], [2.564, 1.054, 16.464], [8.548, 8.55, 16.05], [3.511, 4.681, 18.122], [9.683, 5.315, 14.056], [5.238, 3.049, 16.455], [9.926, 6.739, 16.543], [8.614, 6.757, 13.659], [0.832, 5.082, 17.898], [1.101, -0.249, 19.948], [9.457, 8.337, 14.288], [10.072, 6.65, 18.567], [7.28, 6.044, 12.386]]}, "run_times": ["melt and quench of 2 cells with the learned potential PET-MAD, 64 runs (166 atoms): 2,098 to 5,606 s each on 4 vCPUs (AMD EPYC, Intel Xeon).", "r²SCAN relaxation, 128 runs (166 atoms): 123 to 838 s each on 16 vCPUs (AMD EPYC, Intel Xeon).", "HSE06 single point, 4 runs (166 atoms): 647 to 908 s each on 16 vCPUs (AMD EPYC, Intel Xeon)."]}